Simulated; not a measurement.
{"formula": "Sr6Sb2ON", "space_group": "Fm-3m", "property": "Bader charges", "method": {"name": "r²SCAN+rVV10, with Bader's analysis of the density", "program": "our DFT code", "known_error": "In our tests on over 100 crystals, our DFT code's and VASP's mean charges of an element differed by 0.01 e in the median, and by about 0.3 e at most, in perchlorates, where our DFT code's match a calculation with all the electrons."}, "notes": ["A Bader charge is not an oxidation state: in a salt it's usually smaller, and in an alloy it also counts how the atoms share the space.", "Our own script averages the atoms' charges, and gives any maximum of the density on a bond between two like atoms of a non-metal or metalloid to those atoms.", "Electrons between the atoms, as in an electride, count as an atom's unless the density has a maximum there.", "The values leave out spin–orbit coupling."], "structure": {"cell": {"a": 10.231}, "sites": [["Sr", "24e", 0.2517, 0, 0], ["Sb", "8c", 0.25, 0.25, 0.25], ["O", "4a", 0, 0, 0], ["N", "4b", 0.5, 0.5, 0.5]], "relaxed_in": "r²SCAN+rVV10", "starting_structure": "a calculated one from the Alexandria database"}, "values": {"mean_charges_e": {"Sr": 1.33, "Sb": -2.21, "O": -1.56, "N": -2.01}, "mean_basin_volumes_Å3": {"Sr": 20.2, "Sb": 55.1, "O": 16.9, "N": 19.4}}, "ground_state": {"method": "r²SCAN+rVV10", "program": "our DFT code", "energy_above_hull_meV_per_atom": 35, "magnetic_order": "none"}, "run_times": {"this_property": ["Our DFT code, r²SCAN+rVV10 single point with Bader charges (10 atoms, 7×7×7 k-mesh): 22 s on 4 vCPUs (AMD EPYC)."]}}